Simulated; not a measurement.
{"formula": "Cd4As2I3", "space_group": "Pa-3", "property": "the band gap in LAK, TASK, mTASK or HLE17, semilocal stand-ins for a hybrid", "method": {"name": "a meta-GGA made for gaps, starting from the crystal as relaxed in r²SCAN+rVV10", "program": "VASP 6.6.1", "settings": {"functional": "TASK"}, "run_in": "TASK", "in_general": "Each meta-GGA is self-consistent on the ground state's structure and magnetic order, without spin–orbit coupling. Against measured gaps, our mean signed errors for s–p semiconductors and for insulators over 4.5 eV were: TASK +0.1 and −0.5 eV, mTASK +0.4 and +0.5, LAK −0.2 and −2.4, HLE17 −0.3 and −1.7, and r²SCAN −0.6 and −2.5. All were low for oxides with empty d shells, and TASK averaged −0.7 in oxides and fluorides. VASP gives the levels, and our own scripts find the band edges. Any check in GPAW calls Libxc through a wrapper of our own for LAK and HLE17, and makes some of its PAW files afresh."}, "values": {"band_gap_in_TASK_in_eV": 2.58, "excess_of_the_least_direct_gap_over_the_band_gap_in_TASK_in_eV": 0.01}, "structure": {"cell": {"a": 13.018}, "sites": [["Cd", "8c", 0.2174, 0.2174, 0.2174], ["Cd", "24d", 0.0003, 0.244, 0.5332], ["As", "8c", 0.1029, 0.1029, 0.1029], ["As", "8c", 0.4465, 0.4465, 0.4465], ["I", "24d", 0.0619, 0.7427, 0.6879]], "relaxed_in": "r²SCAN+rVV10", "starting_structure": "a measured one from the Crystallography Open Database"}, "notes_on_the_results": {"notes": ["Band gap in TASK, by VASP, on the structure that r²SCAN+rVV10 gave: 2.58 eV, indirect, from a point near k = (0.34, 0.05, 0) to Γ. At their nearest, the two edges' k-points lie 0.17 Å⁻¹ apart. The least direct gap is 2.60 eV, at Γ. Here k is in the reciprocal axes of the conventional cell.", "Band gap in r²SCAN+rVV10 itself, by our DFT code in the ground state: 1.82 eV, indirect, from a point near k = (0.33, 0, 0) to Γ."]}, "run_times": {"this_calculation": ["VASP, TASK ground state and band-edge search (72 atoms, 4 k-points): 3.1 h on 60 vCPUs (AMD EPYC)."]}}